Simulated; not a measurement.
{"formula": "C19H14ClCuN3O", "space_group": "P-1", "property": "Bader charges", "method": {"name": "r²SCAN+rVV10, with Bader's analysis of the density", "program": "our DFT code", "known_error": "In our tests on over 100 crystals, our DFT code's and VASP's mean charges of an element differed by 0.01 e in the median, and by about 0.3 e at most, in perchlorates, where our DFT code's match a calculation with all the electrons."}, "notes": ["Sites are numbered by element in the order of the structure's list, and are given only where an element's atoms differ by 0.05 e or more.", "A Bader charge is not an oxidation state: in a salt it's usually smaller, and in an alloy it also counts how the atoms share the space.", "Our own script averages the atoms' charges, and gives any maximum of the density on a bond between two like atoms of a non-metal or metalloid to those atoms.", "The remaining notes are on the crystal's structure and ground state.", "r²SCAN binds monovalent Cu in oxides too weakly against divalent Cu and the metal, by about 0.1 eV for each Cu atom in our test against measurement. So it makes Cu₂O unstable against CuO and Cu, though the real one is stable. r²SCAN binds monovalent Cu in halides too weakly against divalent Cu and the metal, by 0.3 to 0.5 eV for each Cu atom in our tests against measurement. So it makes the real CuCl, CuBr and CuI unstable, and halides with less Cu too stable.", "Without a U, the gap in r²SCAN+rVV10 of a compound with moments on an open d shell can be several times too narrow.", "r²SCAN+rVV10 can choose the wrong magnetic order, or give one to a crystal that really has none."], "caution": "The crystal's structure or ground state is in some doubt; see the notes after the results.", "values": {"mean_charges_e": {"N": -0.88, "H": 0.07, "Cu": 1.08, "C": 0.12, "O": -1.16, "Cl": -0.64}, "charges_of_unlike_sites_e": {"N1": -0.59, "N2": -1.31, "N3": -0.73, "H1": 0.06, "H2": 0.05, "H3": 0.06, "H4": 0.1, "H5": 0.05, "H6": 0.1, "H7": 0.06, "H8": 0.08, "H9": 0.07, "H10": 0.13, "H11": 0.05, "H12": 0.08, "H13": 0.07, "H14": 0.07, "C1": -0.04, "C2": -0.02, "C3": 0.94, "C4": -0.05, "C5": 0.0, "C6": -0.03, "C7": -0.03, "C8": -0.05, "C9": -0.05, "C10": 0.53, "C11": -0.02, "C12": -0.04, "C13": 0.5, "C14": -0.04, "C15": -0.03, "C16": 0.83, "C17": -0.04, "C18": -0.01, "C19": -0.01}, "mean_basin_volumes_Å3": {"N": 13.0, "H": 6.5, "Cu": 11.0, "C": 10.8, "O": 15.1, "Cl": 31.9}}, "structure": {"cell": {"a": 7.057, "b": 10.104, "c": 12.268, "alpha": 101, "beta": 93.75, "gamma": 107.52}, "sites": [["N", "2i", 0.1263, 0.0499, 0.3375], ["N", "2i", 0.1596, 0.0209, 0.798], ["N", "2i", 0.2011, 0.1232, 0.266], ["H", "2i", 0.0587, 0.6622, 0.3647], ["H", "2i", 0.115, 0.4263, 0.1986], ["H", "2i", 0.11, 0.6257, 0.1076], ["H", "2i", 0.1017, 0.1316, 0.5593], ["H", "2i", 0.1529, 0.4683, 0.4268], ["H", "2i", 0.2066, 0.3317, 0.9387], ["H", "2i", 0.2007, 0.7306, 0.7587], ["H", "2i", 0.2346, 0.9136, 0.4625], ["H", "2i", 0.3801, 0.7529, 0.1942], ["H", "2i", 0.4138, 0.0817, 0.912], ["H", "2i", 0.4106, 0.5244, 0.5899], ["H", "2i", 0.4564, 0.2775, 0.6284], ["H", "2i", 0.4938, 0.969, 0.624], ["H", "2i", 0.474, 0.5059, 0.0992], ["Cu", "2i", 0.0391, 0.098, 0.1244], ["C", "2i", 0.0269, 0.4423, 0.8713], ["C", "2i", 0.0248, 0.5539, 0.8204], ["C", "2i", 0.0702, 0.0325, 0.7002], ["C", "2i", 0.1741, 0.687, 0.4352], ["C", "2i", 0.1751, 0.1254, 0.6375], ["C", "2i", 0.2063, 0.4186, 0.8988], ["C", "2i", 0.202, 0.6423, 0.7965], ["C", "2i", 0.2271, 0.5781, 0.47], ["C", "2i", 0.2716, 0.8278, 0.4905], ["C", "2i", 0.3515, 0.097, 0.834], ["C", "2i", 0.3727, 0.2051, 0.676], ["C", "2i", 0.3723, 0.6096, 0.5616], ["C", "2i", 0.386, 0.2165, 0.2807], ["C", "2i", 0.3843, 0.5091, 0.8779], ["C", "2i", 0.384, 0.6213, 0.8265], ["C", "2i", 0.4209, 0.2808, 0.1859], ["C", "2i", 0.419, 0.8595, 0.5808], ["C", "2i", 0.464, 0.1897, 0.7749], ["C", "2i", 0.4687, 0.7507, 0.6187], ["O", "2i", 0.2784, 0.2538, 0.1076], ["Cl", "2i", 0.1622, 0.8985, 0.0249]], "relaxed_in": "r²SCAN+rVV10", "starting_structure": "a measured one from the Crystallography Open Database"}, "ground_state": {"method": "r²SCAN+rVV10", "program": "our DFT code", "energy_above_hull_meV_per_atom": 256, "magnetic_order": "ferromagnetic", "kind_of_order_is_decided_in_this_method": false}, "notes_on_the_results": {"notes": ["The basins leave out 3% of the cell, where the density is under 0.001 electrons per bohr³.", "The remaining notes are on the crystal's structure and ground state.", "The magnetic order is undecided, since the lowest states are too close to rank with confidence.", "The gap depends on the order: in r²SCAN+rVV10 and on the same k-points, another state, with opposed spins and no net moment, has a gap that is 0.06 eV wider."]}, "run_times": {"this_property": ["Our DFT code, r²SCAN+rVV10 single point with Bader charges (78 atoms, 64 k-points, spin-polarised): 4.2 min on 16 vCPUs (Intel Xeon)."]}}